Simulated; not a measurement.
{"formula": "MgAl2O4", "space_group": "Fd-3m", "property": "a dopant's or impurity's charge states, levels and formation energy", "of": {"defect": "Ti on Al's site"}, "series": ["Guests on Al's site in MgAl2O4 (Fd-3m)", "Ti on Al's site in different crystals"], "results": {"r²SCAN": {"method": {"name": "r²SCAN supercell at one k-point, searched from several starting structures in PBEsol, corrected for its size, and set against HSE06's band edges, with the energies of the states that are stable or nearly so from a larger supercell of 182 atoms", "program": "VASP 6.6.1 for the supercells and the alignment of the band edges, and our DFT code for the host's permittivities, gap in HSE06 and competing phases, with our own scripts for the search, the relaxations and the size correction", "known_error": "As it's run here, against 45 measured levels of 3d metals on a site (19 in Si or Ge), this method was 0.21 eV off on average, or 17% of the gap (101% at worst), and mostly too high, where guessing mid-gap is 24% off. Any that it didn't find in the gap (8) count as at its edge. That missed our pass mark, since it often mistook the change from one guest to another. As it's run here, 30 levels of 3d metals were 0.19 eV from measured ones on average, or 22% of their mean depth, and mostly too high. Any that it didn't find in the gap (1) count as at its edge. The tests of the method as it's run here weren't blind: the calculation, and our rules for which values count, were refined after results on those cases had been seen, though nothing was fitted to them. With earlier builds and no larger supercell, a blind test passed our mark on 28 levels of Ti to Cu, nearly all in tetrahedral semiconductors, whose depths were 0.18 eV from measured ones on average (21% of the mean depth), though both in gaps of over 3.5 eV were 0.8 eV too high. Formation energies were checked only for 8 interstitial 3d metals in Si, and were 0.43 eV (16%) from measured ones on average, and mostly too low.", "formation_energies": "They are VASP's, all lowered by 0.19 eV, which is our DFT code's difference from it on single points at a charge of +1, each with its own elements. That is because VASP's PAW files here are lighter."}, "values": {"host_band_gap_in_HSE06_eV": 7.18, "stable_charges": [1, 0, -1], "transition_levels": [{"charges": "+1/0", "above_valence_band_eV": 4.34, "below_conduction_band_eV": 2.85}, {"charges": "0/-1", "above_valence_band_eV": 6.25, "below_conduction_band_eV": 0.94}], "formation_energy_with_fermi_level_at_valence_band_top_eV": {"+1": -3.76, "0": 0.58, "-1": 6.83, "-2": 14.71}, "formation_energy_with_fermi_level_in_mid_gap_eV": -0.16, "growth_for_these_energies": {"favours_the_defect": "most", "chemical_potentials_from_elements_at_0_K_eV": {"Ti": -0.98, "Al": -1.44}, "in_equilibrium_with": ["solid TiO from the Materials Project", "solid MgTiO₃ from the Materials Project"]}, "unpaired_electrons": {"+1": 0, "0": 1, "-1": 2}, "capture_of_a_carrier": {"charge_before": 0, "captures": "hole", "zero_phonon_line_eV": 4.34, "relaxation_energy_eV": 1.09, "mean_phonon_energy_meV": 81, "huang_rhys_factor": 13.5, "classical_barrier_to_nonradiative_capture_eV": 2.41, "emission_peak_if_radiative_eV": 3.24, "emission_width_at_300_K_eV": 0.73}}, "bader_charges": {"method": "Bader's partition of r²SCAN's density in our DFT code, on VASP's structures and spins, in units of e. They are usually much smaller than formal charges.", "by_the_cell's_charge": {"+1": {"guest": 2.37, "atom_that_it_replaces": 2.59, "nearest_neighbours": [{"element": "O", "count": 6, "mean_charge": -1.56, "in_the_perfect_crystal": -1.73}]}, "0": {"guest": 2.0, "atom_that_it_replaces": 2.59, "nearest_neighbours": [{"element": "O", "count": 6, "mean_charge": -1.64, "in_the_perfect_crystal": -1.73}]}, "−1": {"guest": 1.52, "atom_that_it_replaces": 2.59, "nearest_neighbours": [{"element": "O", "count": 6, "mean_charge": -1.69, "in_the_perfect_crystal": -1.73}]}}}, "second_code": {"method": "Our DFT code repeated the stable states in r²SCAN as single points on VASP's structures and spins, with its own PAW files and its own energies of the elements. It then searched each for a lower electronic state, with the spin free and the atoms held. The structures, the band edges, any change in a larger supercell and any hydrogen-like estimate are taken from the first calculation, so those aren't checked.", "levels_above_valence_band": {"(+1/0)": {"VASP_eV": 4.34, "dft_eV": 4.35, "difference_as_percent_of_the_gap": 0.2}, "(0/−1)": {"VASP_eV": 6.25, "dft_eV": 6.28, "difference_as_percent_of_the_gap": 0.5}}, "formation_energy_from_the_elements_in_mid_gap": {"dft_eV": 0.29, "difference_as_percent": -39.3}, "search_by_charge": {"+1": "It found no state more than 0.05 eV lower.", "0": "It found no state more than 0.05 eV lower.", "−1": "It found no state more than 0.05 eV lower."}}, "g0w0": {"method": "Our DFT code ran G₀W₀ from r²SCAN, without spin–orbit coupling, on the host's own cell, with a k-mesh of 3×3×3, and on the defect's closed shells, with the supercell's 84 sites and one k-point. A closed shell's quasiparticle gives the level with the atoms held, and our own code corrects that for the cell's size, taking its charge as a point. VASP's energy of the relaxation that follows is added where an electron leaves, and subtracted where one arrives. A level that takes several electrons at once is the mean of its steps. These levels weren't converged in the cell's size or checked against measurements, and a d or f level can depend strongly on the functional from which G₀W₀ starts.", "host's_gap_eV": 8.76, "levels": {"(+1/0)": {"r²SCAN's_level_as_percent_of_HSE06's_gap": 60, "G₀W₀'s_level_above_its_valence_band_eV": 4.74, "as_percent_of_its_gap": 54, "steps": [{"from_charge": 1, "to_charge": 0, "G₀W₀'s_level_with_the_atoms_held_eV": 5.97, "r²SCAN's_relaxation_energy_eV": 1.23, "change_in_a_larger_supercell_eV": -0.01}]}}}}, "HSE06": {"method": {"name": "HSE06 supercell at one k-point, with the atoms relaxed from where r²SCAN left them after a search in PBEsol, and corrected for its size, with r²SCAN's changes of energy in a larger supercell of 182 atoms", "program": "Our DFT code, after the semilocal runs in VASP 6.6.1, with our own scripts for the search, the relaxations and the size correction", "known_error": "As it's run here, against 45 measured levels of 3d metals on a site (19 in Si or Ge), this method was 0.18 eV off on average, or 16% of the gap (101% at worst), where guessing mid-gap is 24% off. Any that it didn't find in the gap (7) count as at its edge. That missed our pass mark, since it often mistook the change from one guest to another. As it's run here, 30 levels of 3d metals were 0.18 eV from measured ones on average, or 21% of their mean depth. Any that it didn't find in the gap (5) count as at its edge. The tests of the method as it's run here weren't blind: the calculation, and our rules for which values count, were refined after results on those cases had been seen, though nothing was fitted to them."}, "values": {"host_band_gap_eV": 7.18, "stable_charges": [1, 0, -1], "transition_levels": [{"charges": "+1/0", "above_valence_band_eV": 3.97, "below_conduction_band_eV": 3.21}, {"charges": "0/-1", "above_valence_band_eV": 6.19, "below_conduction_band_eV": 0.99}], "capture_of_a_carrier": {"charge_before": 0, "captures": "hole", "zero_phonon_line_eV": 3.97, "relaxation_energy_eV": 1.2, "mean_phonon_energy_meV": 81, "huang_rhys_factor": 14.7, "classical_barrier_to_nonradiative_capture_eV": 1.62, "emission_peak_if_radiative_eV": 2.78, "emission_width_at_300_K_eV": 0.77}}}, "DD-RSH-CAM": {"method": {"name": "DD-RSH-CAM supercell at one k-point, with the atoms relaxed from where r²SCAN left them after a search in PBEsol, and corrected for its size, with r²SCAN's changes of energy in a larger supercell of 182 atoms", "program": "Our DFT code, after the semilocal runs in VASP 6.6.1, with our own scripts for the search, the relaxations and the size correction", "known_error": "As it's run here, against 42 measured levels of 3d metals on a site (19 in Si or Ge), this method was 0.23 eV off on average, or 19% of the gap (89% at worst), where guessing mid-gap is 24% off. Any that it didn't find in the gap (7) count as at its edge. That missed our pass mark, since it often mistook the change from one guest to another. It gave no value for 3 more. As it's run here, 27 levels of 3d metals were 0.44 eV from measured ones on average, or 51% of their mean depth. We count that as a miss. Any that it didn't find in the gap (7) count as at its edge. It gave no value for 3 more, which may be the harder ones. The tests of the method as it's run here weren't blind: the calculation, and our rules for which values count, were refined after results on those cases had been seen, though nothing was fitted to them."}, "values": {"host_band_gap_eV": 9.23, "stable_charges": [1, 0, -1], "transition_levels": [{"charges": "+1/0", "above_valence_band_eV": 4.98, "below_conduction_band_eV": 4.26}, {"charges": "0/-1", "above_valence_band_eV": 7.58, "below_conduction_band_eV": 1.66}], "capture_of_a_carrier": {"charge_before": 0, "captures": "hole", "zero_phonon_line_eV": 4.98, "relaxation_energy_eV": 1.33, "mean_phonon_energy_meV": 83, "huang_rhys_factor": 16.0, "classical_barrier_to_nonradiative_capture_eV": 2.52, "emission_peak_if_radiative_eV": 3.65, "emission_width_at_300_K_eV": 0.81}}}}, "formation_energy_from_the_elements_in_mid_gap": {"about": "The guest comes from its element at 0 K, and any atom that it replaces returns to its own, so no compound limits their chemical potentials. The Fermi level is in the middle of HSE06's gap, and each method has its own lowest charge there. The elements have r²SCAN's structures and magnetic orders in each method, but for weak moments and moves worth under 0.05 eV, and any change that r²SCAN found in a larger supercell is added in each. Unless it's noted otherwise, the r²SCAN and rev-vdW-DF2 values are VASP's, shifted by our DFT code's difference from it on single points in r²SCAN. The HSE06 value comes from the same code and supercells as its levels, with no dispersion forces. The rev-vdW-DF2 value comes from single points in VASP on r²SCAN's structures and spins, at each charge within 0.5 eV of the lowest in r²SCAN. HSE06's and rev-vdW-DF2's formation energies haven't been checked against measurements. HSE06's value rests on elemental Ti, and a hybrid is poorly suited to a metal with partly filled d bands.", "r²SCAN": {"program": "VASP, shifted towards our DFT code", "charge": 1, "energy_eV": 0.29}, "HSE06": {"program": "our DFT code", "charge": 1, "energy_eV": 0.2, "by_charge_with_fermi_level_at_valence_band_top_eV": {"+1": -3.39, "0": 0.59, "−1": 6.78}}, "rev-vdW-DF2": {"program": "VASP, shifted towards our DFT code", "charge": 1, "energy_eV": 0.44}, "agreement": {"on_the_sign": "they agree", "spread_eV": 0.24, "spread_as_percent_of_the_mean_size": 77}}, "explaining_quantities": {"about": "These are for the first supercell, and the charges that came out stable, except those whose energy is only an estimate. Each functional relaxes from the last one's structure, and stops once it's predicted to gain under 8 meV more (16 in r²SCAN, after its first step), so distances may be a few hundredths of an Å off its own minimum, or still the last one's. One k-point can split bonds that should be equal, by as much as 6% for a soft centre in a narrow gap, and so a splitting of that size doesn't show a real distortion. A guest's move off its site may be false too. Orbitals are Kohn–Sham ones at the supercell's one k-point, which misses the band edges, and count from that functional's own valence-band top with no correction for the cell's charge, so they aren't transition levels. The nearest atoms needn't all be bonded.", "host_band_edges_on_r²SCAN's_structure_with_the_mean_potentials_aligned": {"r²SCAN": {"valence_band_top_eV": 0.0, "conduction_band_bottom_eV": 6.2}, "HSE06": {"valence_band_top_eV": -0.86, "conduction_band_bottom_eV": 6.32}}, "host_static_permittivity_in_r²SCAN_principal_values": [8.0, 8.0, 8.0], "r²SCAN": {"moments_and_shares": "within VASP's atomic spheres", "nearest_atoms_of_the_replaced_atom_Å": {"O": [1.92, 1.92, 1.92, 1.92, 1.92, 1.92]}, "by_charge": {"+1": {"no_atom_moved_in_this_functional": true, "nearest_atoms_Å": {"O": [1.95, 1.95, 1.96, 1.96, 1.96, 1.96]}, "guest_off_its_site_Å": 0.0, "largest_move_of_a_host_atom_Å": 0.05, "the_cell's_moment_μB": 0, "highest_filled_orbital": {"eV": -0.09, "percent_on_the_guest": 0}, "lowest_empty_orbital": {"eV": 3.6, "percent_on_the_guest": 89}}, "0": {"no_atom_moved_in_this_functional": true, "nearest_atoms_Å": {"O": [1.99, 1.99, 2.04, 2.04, 2.05, 2.05]}, "guest_off_its_site_Å": 0.0, "largest_move_of_a_host_atom_Å": 0.14, "the_cell's_moment_μB": 1, "moment_on_the_guest_μB": 0.89, "highest_filled_orbital": {"eV": 4.1, "percent_on_the_guest": 90}, "lowest_empty_orbital": {"eV": 5.03, "percent_on_the_guest": 89}}, "-1": {"nearest_atoms_Å": {"O": [2.12, 2.12, 2.12, 2.12, 2.17, 2.17]}, "guest_off_its_site_Å": 0.0, "largest_move_of_a_host_atom_Å": 0.28, "the_cell's_moment_μB": 2, "moment_on_the_guest_μB": 1.62, "highest_filled_orbital": {"eV": 5.41, "percent_on_the_guest": 88}, "lowest_empty_orbital": {"eV": 6.39, "percent_on_the_guest": 92}}}}, "HSE06": {"moments_and_shares": "Hirshfeld's and Voronoi's, in our DFT code", "nearest_atoms_of_the_replaced_atom_Å": {"O": [1.92, 1.92, 1.92, 1.92, 1.92, 1.92]}, "by_charge": {"+1": {"nearest_atoms_Å": {"O": [1.94, 1.94, 1.94, 1.94, 1.94, 1.94]}, "guest_off_its_site_Å": 0.0, "largest_move_of_a_host_atom_Å": 0.06, "the_cell's_moment_μB": 0, "highest_filled_orbital": {"eV": -0.09, "percent_on_the_guest": 0}, "lowest_empty_orbital": {"eV": 5.17, "percent_on_the_guest": 78}}, "0": {"nearest_atoms_Å": {"O": [1.99, 2.0, 2.04, 2.04, 2.04, 2.05]}, "guest_off_its_site_Å": 0.0, "largest_move_of_a_host_atom_Å": 0.14, "the_cell's_moment_μB": 1, "moment_on_the_guest_μB": 0.86, "highest_filled_orbital": {"eV": 3.53, "percent_on_the_guest": 79}, "lowest_empty_orbital": {"eV": 6.7, "percent_on_the_guest": 74}}, "-1": {"nearest_atoms_Å": {"O": [2.11, 2.11, 2.11, 2.11, 2.15, 2.15]}, "guest_off_its_site_Å": 0.0, "largest_move_of_a_host_atom_Å": 0.25, "the_cell's_moment_μB": 2, "moment_on_the_guest_μB": 1.59, "highest_filled_orbital": {"eV": 5.5, "percent_on_the_guest": 75}, "lowest_empty_orbital": {"eV": 8.03, "percent_on_the_guest": 2}}}}, "DD-RSH-CAM": {"moments_and_shares": "Hirshfeld's and Voronoi's, in our DFT code", "nearest_atoms_of_the_replaced_atom_Å": {"O": [1.91, 1.91, 1.91, 1.91, 1.91, 1.91]}, "by_charge": {"+1": {"nearest_atoms_Å": {"O": [1.94, 1.94, 1.94, 1.94, 1.94, 1.94]}, "guest_off_its_site_Å": 0.0, "largest_move_of_a_host_atom_Å": 0.05, "the_cell's_moment_μB": 0, "highest_filled_orbital": {"eV": -0.1, "percent_on_the_guest": 0}, "lowest_empty_orbital": {"eV": 7.81, "percent_on_the_guest": 77}}, "0": {"nearest_atoms_Å": {"O": [2.0, 2.0, 2.04, 2.04, 2.04, 2.04]}, "guest_off_its_site_Å": 0.0, "largest_move_of_a_host_atom_Å": 0.14, "the_cell's_moment_μB": 1, "moment_on_the_guest_μB": 0.87, "highest_filled_orbital": {"eV": 2.79, "percent_on_the_guest": 78}, "lowest_empty_orbital": {"eV": 9.52, "percent_on_the_guest": 64}}, "-1": {"nearest_atoms_Å": {"O": [2.12, 2.12, 2.12, 2.12, 2.14, 2.14]}, "guest_off_its_site_Å": 0.0, "largest_move_of_a_host_atom_Å": 0.25, "the_cell's_moment_μB": 2, "moment_on_the_guest_μB": 1.64, "highest_filled_orbital": {"eV": 5.36, "percent_on_the_guest": 78}, "lowest_empty_orbital": {"eV": 10.14, "percent_on_the_guest": 2}}}}}, "structure": {"host": {"relaxed_in": "r²SCAN", "relaxed_by": "our DFT code", "origin_choice": 2, "cell": {"a": 8.085}, "sites": [["Mg", "8a", 0.125, 0.125, 0.125], ["Al", "16d", 0.5, 0.5, 0.5], ["O", "32e", 0.2636, 0.2636, 0.2636]], "starting_structure": "a measured one from the Crystallography Open Database"}, "defect_in_r²SCAN": {"supercell_vectors_Å": [[-8.085, -4.042, 4.042], [-4.042, 4.042, 8.085], [-4.042, 8.085, -4.042]], "the_16_nearest_atoms_from_the_guest_by_charge_Å": {"+1": [["O", -1.95, -0.11, -0.11], ["O", -0.11, -0.11, -1.95], ["O", -0.11, -1.95, -0.11], ["O", 0.11, 0.11, 1.95], ["O", 0.12, 1.95, 0.12], ["O", 1.95, 0.11, 0.11], ["Al", -2.06, 0.0, -2.06], ["Al", -0.01, -2.06, -2.06], ["Al", -2.06, -2.06, -0.01], ["Al", 2.06, 0.0, 2.06], ["Al", 0.01, 2.06, 2.06], ["Al", 2.06, 2.06, 0.01], ["O", -1.9, -1.9, -1.9], ["O", 1.91, 1.9, 1.91], ["Mg", -1.03, 3.06, -1.03], ["Mg", 1.03, -3.06, 1.03]], "0": [["O", 1.98, 0.14, 0.14], ["O", -1.98, -0.14, -0.14], ["O", -0.15, -0.16, -2.03], ["O", 0.15, 0.16, 2.03], ["O", -0.15, -2.04, -0.16], ["O", 0.15, 2.04, 0.16], ["Al", -2.04, -0.02, -2.06], ["Al", 2.04, 0.02, 2.06], ["Al", 0.02, 2.05, 2.06], ["Al", -0.02, -2.05, -2.06], ["Al", -2.05, -2.06, -0.02], ["Al", 2.05, 2.06, 0.02], ["O", -1.94, -1.93, -1.93], ["O", 1.94, 1.93, 1.93], ["Mg", 3.03, -1.02, -1.02], ["Mg", -3.03, 1.02, 1.02]], "-1": [["O", -2.1, -0.2, -0.18], ["O", -0.18, -0.2, -2.1], ["O", 0.18, 0.2, 2.1], ["O", 2.1, 0.2, 0.18], ["O", 0.2, 2.16, 0.2], ["O", -0.2, -2.16, -0.2], ["Al", -2.05, -0.06, -2.06], ["Al", 2.06, 0.06, 2.05], ["Al", -2.05, -2.06, -0.04], ["Al", 0.04, 2.07, 2.05], ["Al", -0.04, -2.06, -2.05], ["Al", 2.05, 2.06, 0.04], ["Mg", 1.0, 1.01, -3.01], ["Mg", -3.01, 1.01, 0.99], ["Mg", -1.0, -1.01, 3.01], ["Mg", 3.01, -1.01, -1.0]]}}}, "notes": {"on all the methods": ["Charges from +1 to −3 were calculated, in a supercell of 84 atoms whose images lie 9.9 Å apart. There, at one mean-value k-point, away from Γ, VASP relaxed 39 defect structures with PBEsol, and then, with r²SCAN, the best at each charge that the defect held. A relaxation stops, often at its first step in the second functional, once it is predicted to gain under 4 meV more in the first or 8 meV in the second (16 after its first step), and that gain is counted. One that runs out of steps may have up to 50 meV left. The size correction (after Kumagai and Oba) uses a static permittivity of 8.0. Of the structures in PBEsol, 12 began from random distortions, at charges of +1, 0 and −1. Where PBEsol left other forms near the best there, the lowest few were relaxed in r²SCAN too. Last, two in PBEsol began from the best structure of a nearby charge, which led to a lower state at a charge of −2. That stage, with its finds carried to nearby charges, lowered the first supercell's own state by 0.10 eV at −2.", "Only the nearest neighbours are listed, so longer bonds may be left out.", "Every value leaves out spin–orbit coupling, which in r²SCAN hardly changes the host's gap.", "The host was relaxed with its symmetry kept. On a coarser k-mesh that both codes took, VASP's gap with the supercell's PAW files differs from our DFT code's in HSE06 by −0.018 eV (−0.3%), and in DD-RSH-CAM by −0.079 eV (−0.9%). The conduction-band bottom is set by our DFT code's gap, so depths below it from VASP's cells would change by as much against VASP's own.", "DD-RSH-CAM's share of exact exchange comes from the electronic permittivity in r²SCAN, and wasn't made self-consistent. Fitted to the screening in the random-phase approximation on r²SCAN's bands, its inverse range is 1.50 Å⁻¹.", "The search can still miss a lower structure. In 91 settled defects of a random sample, twelve further random starting structures at each charge that they held lowered the least energy at some Fermi level by over 0.1 eV in 11, in r²SCAN's first supercell. The median of those falls was 0.4 eV (17% of the gap), and the largest 1.9 eV. Counting unstable charges too, 27 of 424 states fell by over 0.1 eV. This record's values include no such further random structures.", "At a charge of −2, the search's last stage replaced its earlier state, for a gain of under 0.5 eV. That earlier state could still be the lower in a larger supercell or a hybrid.", "To scale any error here, 0.1 eV is 1.4% of this crystal's gap in HSE06. The tests and other runs of ours that the methods' notes cite mostly used earlier builds of the programs."], "on r²SCAN": ["Aligned by the mean electrostatic potential, HSE06's valence-band top lies 0.86 eV below r²SCAN's, and its conduction-band bottom 0.11 eV above r²SCAN's, whose gap is 6.20 eV with the supercell's settings. Unless it is said below, a deep level stays put while those edges move, so its depth changes by that edge's shift.", "With r²SCAN, VASP also relaxed the states that are stable or nearly so in a larger supercell, of 182 atoms whose images lie 12.8 Å apart, and corrected them likewise. That changed their energies by −0.02 eV at +1, −0.03 eV at 0 and −0.09 eV at −1. The results include those changes, while the structures and the relaxation that follows a capture are the first cell's. Any other charge takes the change of the nearest one that was repeated. Counting from the valence-band top, the first cell alone gave (+1/0) at 4.35 eV; (0/−1) at 6.31 eV.", "At a charge of +1, it has 6 O at 1.96 Å, where Al had 6 O at 1.92 Å. At a charge of 0, with one unpaired electron and 95% of the atoms' spin on one Ti, it has 6 O at 1.99 to 2.05 Å, where Al had 6 O at 1.92 Å. At a charge of −1, with two unpaired electrons and 95% of the atoms' spin on one Ti, it has 6 O at 2.12 to 2.17 Å, where Al had 6 O at 1.92 Å.", "At a charge of 0 the defect can capture a hole from the valence-band top, which frees 4.34 eV. The atoms then move, by 1.1 amu^½ Å in mass-weighted distance, and give 1.09 eV to phonons, so the emission peaks at 3.24 eV. Of that relaxation, 0.46 eV is the correction for the cell's size, mostly for the ions' polarisation beyond it. The motion and its forces are only those within the cell. By the forces that set off that motion, the phonons' mean energy is 81 meV, and so the Huang–Rhys factor is 13. That makes the band 0.70 eV wide at half its height in the cold, and 0.73 eV at 300 K. The two states' parabolas cross 2.4 eV up, which is the classical barrier to capture without light. Any error in HSE06's gap passes into these energies. Stiff modes rule the phonons' mean energy, so the Huang–Rhys factor is a lower bound. This isn't the light of a transition within Ti's own d or f shells, which wasn't calculated. The hole is taken from its band's edge, though by this method it first traps itself in this crystal, by 0.67 eV, which would lower the zero-phonon line by as much. In our tests of an earlier version of this method in GaN, emission peaks were 0.15 to 0.9 eV too low, or 4 to 26% of its gap.", "Where Ti has a partly filled d or f shell, its levels are less sure, since r²SCAN misplaces such a shell.", "With the Fermi level at the valence-band top, the formation energy is 23.68 eV at a charge of −3. By these runs that charge is never stable, and in a larger cell the defect may not keep it.", "O₂ is taken as no richer than at 1000 K and 1 bar, and all else is at 0 K. With the Fermi level less than 3.76 eV above the valence-band top, or less than 0.36 eV below the conduction-band bottom, its energy is below zero, so it would form until it had pushed the Fermi level back.", "HSE06 often makes so wide a gap too narrow, by a few tenths of an eV or, in the widest, by over 2 eV, so levels may lie further from one edge or both than is given, and one just inside the true gap may be missed. The edges' error also passes into the formation energies of charged states, and of those with a shallow or localised carrier.", "The chemical potentials rest on energies at 0 K in r²SCAN, by our DFT code, of the elements, the host and any competing phases, each relaxed within its symmetry and searched for lower magnetic states in small cells. Those phases were picked from lists of known and predicted crystals by earlier calculations and learned potentials' estimates, so one may have been missed. Unmeasured cells that seem to be only the host with a little of the guest weren't counted.", "The formation energy depends only on the difference between the two chemical potentials, and other pairs may give the same."], "on HSE06": ["Our DFT code then relaxed the perfect cell and five of the defect's structures in HSE06, on the same lattice. The perfect cell's atoms hardly moved. The valence-band top and the gap of 7.18 eV are HSE06's by our DFT code for the crystal's own cell, whose atoms were relaxed likewise, but on a k-mesh and with its symmetry kept. That hardly changed the gap.", "At each structure's end our DFT code searched for a lower electronic state, with the net spin free. The atoms were held in that search, so it can miss a state that is lower only once they have moved. For the states that count it found none more than 0.03 eV lower.", "With r²SCAN, VASP also relaxed the states that are stable or nearly so in a larger supercell, of 182 atoms whose images lie 12.8 Å apart, and corrected them likewise. That changed their energies by −0.02 eV at +1, −0.03 eV at 0 and −0.09 eV at −1. HSE06 wasn't run in that cell, and its energies at those charges are given the same changes. Any other charge takes the change of the nearest one that was repeated.", "As the Fermi level rises through the gap, the defect's charge goes from +1 to 0, then −1. (+1/0) lies 3.97 eV above the valence-band top and 3.21 eV below the conduction-band bottom. (0/−1) lies 6.19 eV above the valence-band top and 0.99 eV below the conduction-band bottom.", "Counting from the valence-band top, the study from r²SCAN's energies, in the same gap, has (+1/0) at 4.34 eV; (0/−1) at 6.25 eV.", "At a charge of +1, it has 6 O at 1.94 Å, where Al had 6 O at 1.92 Å. At a charge of 0, with one unpaired electron and 86% of the atoms' spin on one Ti, it has 6 O at 1.99 to 2.05 Å, where Al had 6 O at 1.92 Å. At a charge of −1, with two unpaired electrons and 80% of the atoms' spin on one Ti, it has 6 O at 2.11 to 2.15 Å, where Al had 6 O at 1.92 Å.", "The defect's own relaxation in HSE06 gained 0.01 eV at +1, 0.00 eV at 0, 0.02 eV at −1, 0.02 eV at −2 and 0.06 eV at −3.", "At a charge of 0 the defect can capture a hole from the valence-band top, which frees 3.97 eV. The atoms then move, by 1.2 amu^½ Å in mass-weighted distance, and give 1.20 eV to phonons, so the emission peaks at 2.78 eV. Of that relaxation, 0.46 eV is the correction for the cell's size, mostly for the ions' polarisation beyond it. The motion and its forces are only those within the cell. By the forces that set off that motion, the phonons' mean energy is 81 meV, and so the Huang–Rhys factor is 15. That makes the band 0.73 eV wide at half its height in the cold, and 0.77 eV at 300 K. The two states' parabolas cross 1.6 eV up, which is the classical barrier to capture without light. Any error in HSE06's gap passes into these energies. Stiff modes rule the phonons' mean energy, so the Huang–Rhys factor is a lower bound. This isn't the light of a transition within Ti's own d or f shells, which wasn't calculated. This hybrid's light, as it's calculated here, wasn't checked against measurement.", "Where Ti has a partly filled d or f shell, its levels are less sure, since its starting structures and spins come from semilocal functionals, and a hybrid too can misplace such a shell.", "HSE06 often makes so wide a gap too narrow, by a few tenths of an eV or, in the widest, by over 2 eV, so levels may lie further from one edge or both than is given, and one just inside the true gap may be missed."], "on DD-RSH-CAM": ["Our DFT code then relaxed the perfect cell and five of the defect's structures in DD-RSH-CAM, on the same lattice. The perfect cell's atoms moved by up to 0.01 Å, which gained 0.05 eV, and the defect's structures were given the same moves beforehand. The valence-band top and the gap of 9.24 eV are DD-RSH-CAM's by our DFT code for the crystal's own cell, whose atoms were relaxed likewise, but on a k-mesh and with its symmetry kept. That narrowed the gap by 0.02 eV. DD-RSH-CAM's share of exact exchange falls from 100% at short range to 34% at long range, which is the inverse of the crystal's electronic permittivity, and is half way between at 0.3 Å.", "At each structure's end our DFT code searched for a lower electronic state, with the net spin free. The atoms were held in that search, so it can miss a state that is lower only once they have moved. For the states that count it found none more than 0.03 eV lower.", "With r²SCAN, VASP also relaxed the states that are stable or nearly so in a larger supercell, of 182 atoms whose images lie 12.8 Å apart, and corrected them likewise. That changed their energies by −0.02 eV at +1, −0.03 eV at 0 and −0.09 eV at −1. DD-RSH-CAM wasn't run in that cell, and its energies at those charges are given the same changes. Any other charge takes the change of the nearest one that was repeated.", "As the Fermi level rises through the gap, the defect's charge goes from +1 to 0, then −1. (+1/0) lies 4.98 eV above the valence-band top and 4.26 eV below the conduction-band bottom. (0/−1) lies 7.58 eV above the valence-band top and 1.66 eV below the conduction-band bottom.", "Counting from the valence-band top, the study from r²SCAN's energies, in HSE06's gap of 7.2 eV, has (+1/0) at 4.34 eV; (0/−1) at 6.25 eV. That puts (+1/0) 2.85 eV and (0/−1) 0.94 eV below HSE06's conduction-band bottom.", "At a charge of +1, it has 6 O at 1.94 Å, where Al had 6 O at 1.91 Å. At a charge of 0, with one unpaired electron and 88% of the atoms' spin on one Ti, it has 6 O at 2.00 to 2.04 Å, where Al had 6 O at 1.91 Å. At a charge of −1, with two unpaired electrons and 82% of the atoms' spin on one Ti, it has 6 O at 2.12 to 2.14 Å, where Al had 6 O at 1.91 Å.", "The defect's own relaxation in DD-RSH-CAM gained 0.02 eV at +1, 0.01 eV at 0, 0.02 eV at −1, 0.03 eV at −2 and 0.14 eV at −3.", "At a charge of 0 the defect can capture a hole from the valence-band top, which frees 4.98 eV. The atoms then move, by 1.2 amu^½ Å in mass-weighted distance, and give 1.33 eV to phonons, so the emission peaks at 3.65 eV. Of that relaxation, 0.47 eV is the correction for the cell's size, mostly for the ions' polarisation beyond it. The motion and its forces are only those within the cell. By the forces that set off that motion, the phonons' mean energy is 83 meV, and so the Huang–Rhys factor is 16. That makes the band 0.78 eV wide at half its height in the cold, and 0.81 eV at 300 K. The two states' parabolas cross 2.5 eV up, which is the classical barrier to capture without light. Any error in DD-RSH-CAM's gap passes into these energies. Stiff modes rule the phonons' mean energy, so the Huang–Rhys factor is a lower bound. This isn't the light of a transition within Ti's own d or f shells, which wasn't calculated. This hybrid's light, as it's calculated here, wasn't checked against measurement.", "Where Ti has a partly filled d or f shell, its levels are less sure, since its starting structures and spins come from semilocal functionals, and a hybrid too can misplace such a shell.", "In our tests on oxides of Zn, Cd or main-group metals, DD-RSH-CAM's gap was usually wider than the measured one, in nine of them by 0.7 eV on average. So this gap may be too wide, and levels may lie nearer one edge or both than is given."]}, "run_times": ["HSE06 single point, with a search for lower states, in our DFT code, 2 runs (84 atoms): 111 to 163 s each on 8 vCPUs (AMD EPYC).", "HSE06 relaxation, with a search for lower states, in our DFT code, 6 runs (84 atoms): 75 to 1,144 s each on 8 vCPUs (AMD EPYC, Intel Xeon).", "HSE06 band edges of the host in our DFT code (14 atoms): 12 s on 16 vCPUs (AMD EPYC).", "HSE06 relaxation of the host's own cell in our DFT code (14 atoms): 20 s on 8 vCPUs (AMD EPYC).", "HSE06 band edges of the host in our DFT code (14 atoms): 80 s on 8 vCPUs (Intel Xeon).", "DD-RSH-CAM single point, with a search for lower states, in our DFT code, 2 runs (84 atoms): 158 to 335 s each on 8 vCPUs (AMD EPYC).", "DD-RSH-CAM relaxation, with a search for lower states, in our DFT code, 6 runs (84 atoms): 305 to 2,471 s each on 8 vCPUs (AMD EPYC, Intel Xeon).", "DD-RSH-CAM band edges of the host in our DFT code (14 atoms): 18 s on 16 vCPUs (AMD EPYC).", "DD-RSH-CAM relaxation of the host's own cell in our DFT code (14 atoms): 108 s on 8 vCPUs (Intel Xeon).", "DD-RSH-CAM band edges of the host in our DFT code (14 atoms): 52 s on 8 vCPUs (AMD EPYC).", "HSE06 single point of a reference in our DFT code, 2 runs (1 to 2 atoms): 11 to 37 s each on 8 vCPUs (AMD EPYC).", "r²SCAN single point, with a search for lower states, in our DFT code, 4 runs (84 atoms): 34 to 393 s each on 8 vCPUs (AMD EPYC, Intel Xeon).", "r²SCAN single point of a reference in our DFT code, 2 runs (1 to 2 atoms): 3 to 6 s each on 8 vCPUs (AMD EPYC).", "G₀W₀ of the host in our DFT code (14 atoms): 7 s on 16 vCPUs (AMD EPYC).", "G₀W₀ of a doped supercell in our DFT code (84 atoms): 47 s on 16 vCPUs (Intel Xeon)."]}